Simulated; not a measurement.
{"formula": "LuAg2", "space_group": "I4/mmm", "property": "Bader charges", "method": {"name": "r²SCAN, with Bader's analysis of the density", "program": "our DFT code", "known_error": "In our tests on over 100 crystals, our DFT code's and VASP's mean charges of an element differed by 0.01 e in the median, and by about 0.3 e at most, in perchlorates, where our DFT code's match a calculation with all the electrons."}, "notes": ["A Bader charge is not an oxidation state: in a salt it's usually smaller, and in an alloy it also counts how the atoms share the space.", "Our own script averages the atoms' charges, and gives any maximum of the density on a bond between two like atoms of a non-metal or metalloid to those atoms.", "Electrons between the atoms, as in an electride, count as an atom's unless the density has a maximum there."], "structure": {"cell": {"a": 3.634, "c": 9.112}, "sites": [["Lu", "2a", 0, 0, 0], ["Ag", "4e", 0, 0, 0.3307]], "relaxed_in": "r²SCAN", "starting_structure": "a calculated one from the Materials Project"}, "values": {"mean_charges_e": {"Lu": 1.62, "Ag": -0.81}, "mean_basin_volumes_Å3": {"Lu": 15.1, "Ag": 22.6}}, "ground_state": {"method": "r²SCAN", "program": "our DFT code", "energy_above_hull_meV_per_atom": 0, "magnetic_order": "none"}, "run_times": {"this_property": ["Our DFT code, r²SCAN single point with Bader charges (3 atoms, 3,888 k-points): 22 s on 4 vCPUs (AMD EPYC)."]}}